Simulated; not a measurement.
{"series": "Guests put into the same voids of amorphous Ta₄N, in which only the guest changes", "guest": "Pt", "host": "amorphous Ta₄N", "what": "One extra Pt atom, put in turn into each cell's roomiest void and the roomiest that lies 4.5 Å or more from that, and the lowest way that was found out of the place in which it comes to rest. That can be the site of a host atom, which it has pushed away. These are single hops, often uphill or with neighbours moving too, and not a path across the film.", "method": "Plane-wave PAW DFT in our DFT code, in neutral cells at the host's own lattice, with a Gaussian smearing of 0.1 eV and no vibrational terms. r²SCAN relaxed the atoms to about 0.025 eV/Å, and ran climbing-image elastic bands to 0.06, at the one k-point (¼, ¼, ¼) and without the program's default test that a top has only one unstable direction. Its energies are single points with a search for lower electronic states, on a shifted 2×2×2 mesh, with a smooth cutoff centred on 570 eV, and are extrapolated to no smearing. PBEsol and RPBE have the same structures, scaled to the host's volume in that functional, with no relaxation or search of their own, so a very low barrier can come out negative. They start from r²SCAN's state, or for a foreign guest from V to Ni afresh, with a moment on it.", "search": "The learned potential PET-MAD-S 1.6 let the guest fall, up to six times, to any lower state that it found within 2 Å or behind a barrier under 0.3 eV. It then pulled it in up to 16 directions until it rested in a well 2 Å or more away, and relaxed up to six of those paths. r²SCAN ran up to four of the lowest. From r²SCAN's start, another learned potential then made bands to up to 32 points around the guest, and r²SCAN ran up to three of the lowest. Where r²SCAN met a lower start, both searches proposed again from there, for up to six rounds in all. r²SCAN's lowest band from the last start that moves the guest 1.8 Å or more is given, with any that ends in a well preferred. In 2 of the voids a like guest's result pointed to a much lower path or site, so its path, or its whole structure with this guest in its place, was tried too, with more rounds from any lower start. ", "definitions": "The solution energy is the cell's with the guest, less the host's and that of an atom of the guest's element. Where the host relaxed to a lower state once the guest was taken out, that state is the reference (host_settled_by_eV). The barrier is the path's top over its start, and the top over the element is the sum of those two. Any settling of the glass along the path counts in its top and end. An element's reference is its crystal, relaxed in each functional: face-centred cubic Pt. A rate is (kT/h) exp(−barrier/kT), with that prefactor assumed, for a guest that is already at the start. It ignores the hop back, and so is no rate of diffusion. Neighbours lie within 0.45 Å of the sum of the two covalent radii. Charges and volumes are Bader's, and are null where the program warned of unstable basins at or beside the guest, and for Be, whose charges proved erratic. Moments are Hirshfeld's, and in a host that is otherwise no magnet a small one on the cell alone may be an artefact. atoms_near lists those within 3.6 Å of the guest, by their x, y and z from it in Å. band is at the one k-point, and gives each image's distance of the guest from its start in Å, and its energy in eV. Of the other bands, an unfinished one was usually stopped as too high, so its top is no saddle, and one to no well ends under 0.05 eV below its top. band's_warnings are the program's own codes. estimated_change_at_a_relaxed_volume_eV comes from the pressures and the bulk modulus, and isn't included in any value.", "lab_check": "This missed its check. It rests on three loose measurements of Cu's activation energy, with a mark of 25% on average. The last probably includes the energy of solution, and our mean top over the element is 58% under it. We found no value that we could use for amorphous Ta–N, Ta–Si–N, Ti–Si–N, W–N or a carbide. In 32 scored cases in metallic glasses the same barrier was on average 53% off, and too low in all. So these single hops' barriers and rates shouldn't be taken for those of long-range diffusion. No solution energy was checked.", "known_errors": "Sites differ, so in nitrides and carbides a case's mean solution energy has a standard error of about 0.24 eV (34% of its typical size), and its mean barrier one of 0.23 eV (18%). In other hosts those are 0.16 eV (26%) and 0.18 eV (16%). A missed path leaves a barrier too high, and a missed site leaves a solution energy too high and usually its barrier too low. A settling of the glass that no run exposed counts as binding, and leaves a solution energy too low. The later rounds of the search lowered the first round's top by over 0.1 eV in 161 of 791 voids. In 5% of hops the motion across the top is chiefly the host's, so the barrier of the guest's own step may differ. In 15 cases, a search twice as hard from another seed moved 90 solution energies by a mean of 0.24 eV (31% of their mean size): 22 down and 14 up by over 0.1 eV, and at worst by 2.0. It moved 88 barriers by a mean of 0.29 eV (22% of their mean size): 22 down and 24 up by over 0.1 eV, and at worst by 2.5. It moved those 15 cases' mean barriers by a mean of 0.16 eV (12% of their mean size). Going from the one k-point to the mesh moved 1309 barriers of voids and vacancies by a mean of 0.05 eV (5% of their mean size), and a 3×3×3 mesh then moved 16 voids' barriers by a mean of 0.02 eV (1% of their mean size). VASP's r²SCAN, on the same structures, differed from 23 barriers by a mean of 0.005 eV (0.5% of their mean size). The test of a top's order left 13 voids' barriers unchanged, 12 of them in metallic glasses. Three more, in trial cells of nitrides, gave no comparison, as the repeat found a lower start. No larger cell was tried.", "the_host": {"cells": "3 periodic cells with no surface, chosen from four or five for a low energy and no strong Bragg peak, though so small a cell can be partly ordered or demixed. Learned potentials quenched them from the melt (NEP89, under 1 GPa, at about 200 K/ps; PET-MAD-S 1.6 at about 300 K/ps), with springs to keep hot anions from pairing. The learned PET-MAD-S 1.6 annealed each briefly and kept whichever of 650 or more local disturbances, swaps of unlike atoms among them, lowered it, and r²SCAN relaxed it to about zero stress. Such a glass can still settle further, and a deposited film can be more porous, less pure or crystalline.", "atoms_in_a_cell": {"N": 20, "Ta": 80}, "in_r²SCAN_without_spin": {"density_g_cm3": 15.5, "one_cell's_rough_bulk_modulus_GPa": 220, "states_at_the_Fermi_level_per_eV_and_atom": 0.56, "mean_Bader_charges_e": {"N": -1.79, "Ta": 0.45}}}, "over_the_voids": {"top_over_the_element_eV": {"count": 6, "mean": {"r²SCAN": 0.71, "PBEsol": 0.77, "RPBE": 0.71}, "r²SCAN's_range": [-0.09, 2.69], "r²SCAN's_standard_error": 0.41, "methods'_agreement_beyond_0.05_eV": {"on_each_member's_sign": {"agree": 5, "disagree": 0, "too_close_to_tell": 1}, "on_each_pair's_order": {"agree": 13, "disagree": 0, "too_close_to_tell": 2}}}}, "voids": [{"cell": 1, "top_over_the_element_eV": {"r²SCAN": 0.18, "PBEsol": 0.14, "RPBE": 0.23}, "in_r²SCAN": {"start's_distance_from_the_void_Å": 0.8, "at_the_start": {"neighbours": {"Ta": {"count": 11, "shortest_Å": 2.59, "mean_Å": 2.91}}, "charge_e": -1.91, "volume_Å³": 22.3, "moment_μB": 0.0, "atoms_near": "Ta -1.20 -2.14 0.83; Ta 2.61 -0.32 -0.37; Ta 1.28 2.14 0.91; Ta -1.14 0.16 -2.41; Ta -1.49 2.31 -0.07; Ta 0.66 -2.00 -2.10; Ta -1.26 0.51 2.74; Ta 1.24 -1.06 2.61; Ta -3.05 -0.03 -0.35; N 0.97 1.02 2.86; Ta 1.08 2.25 -1.99; Ta 1.57 -2.85 0.29; N -2.76 1.24 1.28; N 2.19 -0.38 -2.41; N -0.82 -1.61 2.89; N 0.25 3.45 -0.41"}, "host_atoms_displaced_over_1_Å_at_the_start": {"N": 2}, "rise_in_the_cell's_pressure_on_insertion_GPa": 1.66, "estimated_change_at_a_relaxed_volume_eV": {"solution_energy": -0.06, "barrier": -0.01}, "at_the_top": {"neighbours": {"Ta": {"count": 10, "shortest_Å": 2.56, "mean_Å": 3.0}}, "charge_e": -1.57, "volume_Å³": 24.2, "moment_μB": 0.0, "atoms_near": "Ta 0.28 -2.48 0.57; Ta -0.64 2.20 1.22; Ta 1.21 0.51 -2.27; Ta -1.06 -2.06 -1.78; Ta 1.83 2.44 -0.02; Ta -0.90 2.45 -1.65; Ta -2.67 0.17 -1.65; Ta -0.31 -0.98 3.13; Ta 3.32 -0.20 -0.24; N -0.62 1.08 3.15; Ta -2.62 -1.83 1.16; N 0.40 -1.13 -3.26; Ta 1.62 1.30 2.85"}, "moving_most_across_the_top": "the guest", "at_the_end": {"neighbours": {"Ta": {"count": 9, "shortest_Å": 2.54, "mean_Å": 2.88}}, "charge_e": -1.87, "volume_Å³": 24.0, "moment_μB": 0.0}, "jump_Å": 2.78, "neighbours_left_behind": 6, "other_atoms_that_moved_over_1_Å": ["Ta 2.3", "Ta 1.8", "N 1.3", "Ta 1.3"], "band": [[0.0, 0.0], [0.0, 1.58], [0.1, 2.05], [0.2, 1.71], [0.6, 2.09], [1.8, 2.69], [2.8, 2.11]], "other_bands'_tops_eV": ["2.72", "2.97", "2.94 (unfinished)", "3.69 (unfinished)", "3.57 (unfinished)"], "moved_with_spin": false, "rise_in_the_cell's_pressure_from_start_to_top_GPa": 0.11}}, {"cell": 1, "top_over_the_element_eV": {"PBEsol": 0.81, "RPBE": 0.66}, "in_r²SCAN": {"start's_distance_from_the_void_Å": 0.8, "at_the_start": {"neighbours": {"Ta": {"count": 11, "shortest_Å": 2.62, "mean_Å": 2.94}}, "charge_e": -1.81, "volume_Å³": 22.7, "moment_μB": 0.0, "atoms_near": "Ta 1.11 -0.16 2.37; Ta -2.18 1.52 -0.01; Ta 1.66 0.13 -2.10; Ta -2.09 -1.70 0.11; Ta 1.51 2.32 -0.19; Ta -0.76 1.67 -2.33; Ta 1.81 -2.37 -0.18; Ta 3.07 0.00 0.43; N -0.43 -3.08 0.06; Ta -2.00 -0.18 2.39; Ta -0.54 2.71 1.89; Ta -0.40 -2.70 -2.04; N 1.63 -2.12 -2.29; Ta -0.38 -2.81 2.18"}, "host_atoms_displaced_over_1_Å_at_the_start": {"N": 3, "Ta": 2}, "rise_in_the_cell's_pressure_on_insertion_GPa": 1.1, "estimated_change_at_a_relaxed_volume_eV": {"solution_energy": -0.03, "barrier": -0.06}, "at_the_top": {"neighbours": {"Ta": {"count": 11, "shortest_Å": 2.45, "mean_Å": 2.9}}, "charge_e": -1.88, "volume_Å³": 21.5, "moment_μB": 0.0, "atoms_near": "Ta 1.63 1.47 -1.08; Ta 0.97 -1.48 1.83; Ta -1.30 -2.11 -0.63; Ta -1.09 1.80 1.50; Ta -2.49 0.59 -0.62; Ta 2.81 -1.05 -0.21; Ta -2.11 -1.19 1.81; Ta -0.96 0.57 -2.90; Ta 1.39 -1.04 -2.70; Ta 2.06 1.12 2.32; Ta -0.67 3.17 -1.17"}, "moving_most_across_the_top": "the guest", "at_the_end": {"neighbours": {"Ta": {"count": 11, "shortest_Å": 2.66, "mean_Å": 2.95}}, "charge_e": -1.85, "volume_Å³": 23.1, "moment_μB": 0.0}, "jump_Å": 2.93, "neighbours_left_behind": 5, "other_atoms_that_moved_over_1_Å": ["Ta 2.2", "Ta 2.1", "Ta 2.0", "Ta 1.9"], "band": [[0.0, 0.0], [0.1, 0.21], [0.7, 2.05], [1.3, 3.04], [2.2, 2.57], [2.7, 2.52], [2.9, 1.91]], "other_bands'_tops_eV": ["4.44", "2.73 (to no well)", "4.09 (unfinished)", "5.03 (unfinished)"], "proposed_paths_that_gave_no_band": 1, "moved_with_spin": false, "rise_in_the_cell's_pressure_from_start_to_top_GPa": 0.84}}, {"cell": 2, "top_over_the_element_eV": {"r²SCAN": 2.69, "PBEsol": 2.67, "RPBE": 2.58}, "in_r²SCAN": {"start's_distance_from_the_void_Å": 0.9, "at_the_start": {"neighbours": {"Ta": {"count": 10, "shortest_Å": 2.52, "mean_Å": 2.87}}, "charge_e": -1.84, "volume_Å³": 22.6, "moment_μB": 0.0, "atoms_near": "Ta 0.34 2.47 0.38; Ta -1.32 -2.12 0.57; Ta -0.06 -1.44 -2.26; Ta 1.69 -2.13 -0.27; Ta -1.86 0.83 1.88; Ta 2.75 0.69 -0.11; Ta -1.68 1.73 -1.54; N -0.63 0.39 -2.95; Ta 1.08 1.64 -2.42; Ta -3.12 -0.59 -0.81; N 2.40 0.91 2.07; Ta 2.17 -1.13 2.31; N -2.16 -1.30 2.53; N -0.54 0.94 3.43"}, "host_atoms_displaced_over_1_Å_at_the_start": {"N": 2}, "rise_in_the_cell's_pressure_on_insertion_GPa": 2.05, "estimated_change_at_a_relaxed_volume_eV": {"solution_energy": -0.1, "barrier": -0.11}, "at_the_top": {"neighbours": {"Ta": {"count": 10, "shortest_Å": 2.49, "mean_Å": 2.89}}, "charge_e": -1.76, "volume_Å³": 22.2, "moment_μB": 0.0, "atoms_near": "Ta 2.00 -1.45 -0.25; Ta -1.66 -0.05 -1.92; Ta -0.50 2.17 1.28; Ta -2.05 -0.23 1.64; Ta 1.30 0.31 -2.44; Ta -0.90 -2.63 0.30; Ta 2.32 1.88 0.22; N 0.60 2.91 -0.52; Ta -0.04 -1.60 2.89; Ta -1.20 2.71 -1.55; N 3.07 -0.14 -1.46; N 0.96 -3.19 -0.71; Ta 0.28 -2.28 -2.56"}, "moving_most_across_the_top": "the guest", "at_the_end": {"neighbours": {"N": {"count": 1, "shortest_Å": 2.33, "mean_Å": 2.33}, "Ta": {"count": 11, "shortest_Å": 2.72, "mean_Å": 2.93}}, "charge_e": -1.45, "volume_Å³": 21.2, "moment_μB": 0.0}, "jump_Å": 4.32, "neighbours_left_behind": 7, "other_atoms_that_moved_over_1_Å": ["Ta 2.6", "Ta 2.4"], "band": [[0.0, 0.0], [0.1, 0.13], [0.9, 1.34], [2.8, 3.92], [3.8, 3.21], [4.3, 0.99], [4.3, 1.63]], "band's_warnings": ["neb_end_point"], "other_bands'_tops_eV": ["3.92", "4.04 (unfinished)", "4.32 (unfinished)", "4.78 (unfinished)", "5.36 (unfinished)"], "moved_with_spin": false, "rise_in_the_cell's_pressure_from_start_to_top_GPa": 0.98}}, {"cell": 2, "top_over_the_element_eV": {"r²SCAN": 0.6, "PBEsol": 0.63, "RPBE": 0.56}, "in_r²SCAN": {"start's_distance_from_the_void_Å": 0.4, "at_the_start": {"neighbours": {"Ta": {"count": 10, "shortest_Å": 2.55, "mean_Å": 2.79}}, "charge_e": -2.08, "volume_Å³": 21.8, "moment_μB": 0.0, "atoms_near": "Ta -2.36 -0.63 0.74; Ta 1.93 -0.07 -1.77; Ta -0.37 -2.30 -1.34; Ta 1.65 -1.90 0.98; Ta -0.99 2.10 1.40; Ta 2.16 1.16 1.19; Ta 0.62 2.66 -0.70; Ta -2.27 1.39 -1.10; Ta 0.39 -0.24 2.92; Ta -0.39 0.99 -3.11; Ta -1.09 -2.91 1.82"}, "host_atoms_displaced_over_1_Å_at_the_start": {}, "rise_in_the_cell's_pressure_on_insertion_GPa": 1.75, "estimated_change_at_a_relaxed_volume_eV": {"solution_energy": -0.07, "barrier": -0.1}, "at_the_top": {"neighbours": {"Ta": {"count": 8, "shortest_Å": 2.53, "mean_Å": 2.74}}, "charge_e": null, "moment_μB": 0.0, "atoms_near": "Ta 1.28 -1.92 -1.03; Ta 1.47 -0.67 1.99; Ta -1.56 0.33 2.00; Ta -0.77 2.43 -0.44; Ta -1.04 -0.52 -2.53; Ta 1.43 1.24 -2.04; Ta -2.84 -0.29 -0.40; N -0.79 1.55 -2.45; Ta 3.20 0.71 0.18"}, "moving_most_across_the_top": "the guest", "at_the_end": {"neighbours": {"Ta": {"count": 9, "shortest_Å": 2.49, "mean_Å": 2.77}}, "charge_e": -1.97, "volume_Å³": 22.9, "moment_μB": 0.0}, "jump_Å": 3.05, "neighbours_left_behind": 6, "other_atoms_that_moved_over_1_Å": ["Ta 2.2", "Ta 1.9"], "band": [[0.0, 0.0], [0.3, 0.62], [0.5, 1.23], [0.8, 1.69], [1.4, 2.64], [2.0, 3.17], [3.0, 2.81]], "other_bands'_tops_eV": ["3.17", "3.64 (unfinished)", "3.84 (unfinished)", "3.91 (unfinished)"], "moved_with_spin": false, "rise_in_the_cell's_pressure_from_start_to_top_GPa": 0.99}}, {"cell": 3, "top_over_the_element_eV": {"r²SCAN": -0.09, "PBEsol": 0.02, "RPBE": 0.03}, "in_r²SCAN": {"start's_distance_from_the_void_Å": 0.2, "at_the_start": {"neighbours": {"Ta": {"count": 10, "shortest_Å": 2.55, "mean_Å": 2.78}}, "charge_e": -2.01, "volume_Å³": 21.1, "moment_μB": 0.0, "atoms_near": "Ta -2.02 0.27 1.53; Ta -0.17 -0.02 -2.56; Ta -1.14 -2.26 -0.45; Ta 0.00 2.22 1.38; Ta 1.79 1.66 -1.09; Ta -0.09 -1.71 2.20; Ta 2.44 -0.02 1.45; Ta 1.76 -2.18 -0.48; N 2.86 -0.22 -0.64; Ta -2.72 0.30 -1.57; Ta -1.19 2.77 -1.10; N 0.32 2.12 -2.52"}, "host_atoms_displaced_over_1_Å_at_the_start": {}, "rise_in_the_cell's_pressure_on_insertion_GPa": 1.96, "estimated_change_at_a_relaxed_volume_eV": {"solution_energy": -0.08, "barrier": 0.0}, "at_the_top": {"neighbours": {"Ta": {"count": 9, "shortest_Å": 2.58, "mean_Å": 2.89}}, "charge_e": -1.75, "volume_Å³": 23.3, "moment_μB": 0.0, "atoms_near": "Ta -0.28 1.65 -1.96; Ta -1.09 -1.86 1.44; Ta -2.54 0.56 -0.06; Ta 1.72 2.10 0.52; Ta 0.93 -2.34 -1.33; Ta 1.84 -1.84 1.27; N 2.77 0.21 1.09; Ta 2.83 0.02 -1.03; Ta -2.18 -2.01 -1.42; Ta -1.41 3.10 0.53; N 0.32 3.40 -0.62; N 0.33 -3.43 0.55; Ta -1.85 0.64 2.92"}, "moving_most_across_the_top": "the guest", "at_the_end": {"neighbours": {"Ta": {"count": 10, "shortest_Å": 2.57, "mean_Å": 2.85}}, "charge_e": -2.1, "volume_Å³": 23.5, "moment_μB": 0.0}, "jump_Å": 2.63, "neighbours_left_behind": 5, "other_atoms_that_moved_over_1_Å": ["Ta 2.1", "Ta 1.6"], "band": [[0.0, 0.0], [0.2, 0.47], [0.5, 1.01], [0.5, 1.01], [0.9, 1.16], [1.7, 1.8], [2.2, 1.52], [2.5, 1.35], [2.5, 1.15], [2.6, 0.94]], "other_bands'_tops_eV": ["1.87", "2.78 (unfinished)", "2.81 (unfinished)"], "moved_with_spin": false, "rise_in_the_cell's_pressure_from_start_to_top_GPa": 0.02}}, {"cell": 3, "took_the_site_of_a_host_atom": "Ta", "doubts": ["Some of these results are doubtful; see the notes after them."], "in_r²SCAN": {"start's_distance_from_the_void_Å": 2.5, "at_the_start": {"neighbours": {"Ta": {"count": 9, "shortest_Å": 2.58, "mean_Å": 2.79}}, "charge_e": null, "moment_μB": 0.0, "atoms_near": "Ta -1.16 -2.26 -0.45; Ta 0.18 1.45 -2.15; Ta -1.47 0.64 2.06; Ta 2.52 0.48 -0.75; Ta 1.92 -2.09 0.34; Ta 0.87 2.70 0.49; Ta 2.00 0.38 2.05; Ta -2.71 0.65 -1.10; N 0.39 1.73 2.48; Ta 1.16 -1.49 -2.40; N 0.21 -3.02 1.17"}, "host_atoms_displaced_over_1_Å_at_the_start": {"Ta": 3}, "rise_in_the_cell's_pressure_on_insertion_GPa": 1.95, "estimated_change_at_a_relaxed_volume_eV": {"solution_energy": -0.08, "barrier": -0.05}, "at_the_top": {"neighbours": {"Ta": {"count": 9, "shortest_Å": 2.58, "mean_Å": 2.83}}, "charge_e": -1.91, "volume_Å³": 23.4, "moment_μB": 0.0, "atoms_near": "Ta -1.31 -2.05 -0.87; Ta -1.52 0.81 1.98; Ta 0.13 1.51 -2.21; Ta 2.50 0.63 -0.86; Ta 2.02 -1.86 0.35; Ta 2.08 0.57 1.99; Ta 0.83 2.79 0.41; N 0.41 1.86 2.39; Ta -2.72 0.79 -1.19; Ta 1.15 -1.38 -2.57"}, "moving_most_across_the_top": "N, 3.8 Å from the guest", "at_the_end": {"neighbours": {"Ta": {"count": 10, "shortest_Å": 2.56, "mean_Å": 2.9}}, "charge_e": -1.97, "volume_Å³": 23.6, "moment_μB": 0.0}, "jump_Å": 2.44, "neighbours_left_behind": 5, "other_atoms_that_moved_over_1_Å": ["N 2.4", "Ta 1.1"], "band": [[0.0, 0.0], [0.1, 0.28], [0.1, 1.15], [0.2, 1.83], [0.2, 0.23], [0.2, -0.27], [0.8, 0.42], [1.6, 1.08], [2.1, 1.02], [2.4, 0.88], [2.4, 0.73]], "band's_warnings": ["neb_end_point"], "other_bands'_tops_eV": ["2.68", "2.77", "2.89 (unfinished)", "3.13 (unfinished)", "3.22 (unfinished)", "4.18 (unfinished)"], "moved_with_spin": false, "rise_in_the_cell's_pressure_from_start_to_top_GPa": 0.51}, "notes_on_the_results": {"doubts": ["The motion across the top is chiefly that of other atoms, so the barrier of the hopping atom's own step may differ."]}}], "run_times": ["a search for paths on the learned potential PET-MAD-S 1.6 (101 atoms): 4,532 s on 16 vCPUs (AMD EPYC).", "r²SCAN relaxations and elastic bands in our DFT code, for a guest in a void, 18 runs (101 atoms): 42 to 212 s each on one H100.", "searches for saddles and their ends with a learned potential, and not DFT, 8 runs (101 atoms): 30 to 124 s each on one shared H100.", "searches for lower electronic states, and single points in r²SCAN, PBEsol and RPBE, in our DFT code, 6 runs (101 atoms): 157 to 178 s each on one H100.", "a search for paths on the learned potential PET-MAD-S 1.6, 2 runs (101 atoms): 1,536 to 1,666 s each on 4 vCPUs (AMD EPYC).", "r²SCAN relaxation of an element's crystal in our DFT code (1 atoms): 10 s on 8 vCPUs (AMD EPYC).", "PBEsol relaxation of an element's crystal in our DFT code (1 atoms): 7 s on 8 vCPUs (AMD EPYC).", "RPBE relaxation of an element's crystal in our DFT code (1 atoms): 7 s on 8 vCPUs (AMD EPYC).", "searches for lower electronic states, and single points in r²SCAN, PBEsol and RPBE, in our DFT code, 3 runs (100 atoms): 2,061 to 2,360 s each on 16 vCPUs (AMD EPYC, Intel Xeon)."]}